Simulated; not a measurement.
{"series": "A molecule parts over two of the surface's atoms (the etchant: HF; the surface: fluorinated rutile GeO₂(110), with 5.6 terminal F and 5.6 bridging F per nm²; the site: 2; the cation's halogens: F₂; the atoms to which its halves are drawn: Ge and O)", "what_changes": "the proton's relay", "about": "These values are gathered from the members' own records, and the series may have further members that aren't given here. A pair of members is compared in the methods that have both. The methods disagree on it if two put it in opposite orders, each by more than any stated margin, and it's otherwise too close to tell if one is within that margin. Signs are counted likewise. A percentage is null where the mean size is within the margin. Agreement between methods doesn't show that they're right.", "quantities": [{"quantity": "the adsorption energy, in eV", "methods_and_checks": ["Plane-wave PAW DFT on slabs in VASP 6.6.1, with no zero-point terms. A learned potential proposed the structures, r²SCAN+rVV10 converged them, and any other method is a single point on those. This sort of step hasn't been checked against measurements. Where 17 saddles from the same search were set against experiments, mostly for small molecules on silicon and metals, r²SCAN+rVV10's energy from the gas was off by 0.38 eV on average (70% of their mean size), and too low in 16. These checks, and any counts of repeated searches, are from calculations in our DFT code, another code. The quickest 26 of 28 steps that were searched afresh in both codes had the same sort of outcome, though in one a search found only a part of the path. Their r²SCAN+rVV10 barriers and other energies differed by a mean 0.018 eV (under 2%), and by at most 0.05 eV but for two reaction energies (0.13 and 0.28 eV), whose searches probably found different products. The other 2 weren't compared. RPBE has no dispersion term, so can put a state that dispersion binds, as it does a large adsorbed molecule, far too high. The methods' agreement is therefore also counted without it."], "members": [{"member": "HF", "note": "Its own record lists a doubt.", "r²SCAN+rVV10": -0.75, "HSE06-D3(BJ)": -0.65, "rev-vdW-DF2": -0.64, "RPBE": -0.26}, {"member": "H₂O", "note": "Its own record lists a doubt.", "r²SCAN+rVV10": -0.94, "HSE06-D3(BJ)": -0.83, "rev-vdW-DF2": -0.81, "RPBE": -0.35}, {"member": "none", "note": "Its own record lists a doubt.", "r²SCAN+rVV10": -0.36, "HSE06-D3(BJ)": -0.28, "rev-vdW-DF2": -0.26, "RPBE": -0.01}], "agreement": {"margin": 0.03, "all methods but RPBE": {"on_each_member's_sign": {"agree": 3, "disagree": 0}, "on_each_pair's_order": {"agree": 3, "disagree": 0}}, "all methods": {"on_each_member's_sign": {"agree": 2, "disagree": 0, "too_close_to_tell": 1}, "on_each_pair's_order": {"agree": 3, "disagree": 0}}, "HSE06-D3(BJ) against r²SCAN+rVV10": {"on_each_member's_sign": {"agree": 3, "disagree": 0}, "on_each_pair's_order": {"agree": 3, "disagree": 0}, "mean_difference": 0.0967, "mean_absolute_difference_as_percent_of_the_mean_size": 14.1, "mean_absolute_difference_in_changes_between_members_as_percent_of_their_mean_size": 5.2}, "rev-vdW-DF2 against r²SCAN+rVV10": {"on_each_member's_sign": {"agree": 3, "disagree": 0}, "on_each_pair's_order": {"agree": 3, "disagree": 0}, "mean_difference": 0.113, "mean_absolute_difference_as_percent_of_the_mean_size": 16.6, "mean_absolute_difference_in_changes_between_members_as_percent_of_their_mean_size": 5.2}, "RPBE against r²SCAN+rVV10": {"on_each_member's_sign": {"agree": 2, "disagree": 0, "too_close_to_tell": 1}, "on_each_pair's_order": {"agree": 3, "disagree": 0}, "mean_difference": 0.477, "mean_absolute_difference_as_percent_of_the_mean_size": 69.8, "mean_absolute_difference_in_changes_between_members_as_percent_of_their_mean_size": 41.4}}}]}